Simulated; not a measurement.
{"formula": "Ba2CaIn2Bi4", "space_group": "C2/m", "property": "electric field gradients and quadrupole couplings", "method": {"name": "r²SCAN+rVV10", "program": "dft", "known_error": "In our tests on 74 crystals, 83 quadrupole couplings of various elements lay typically 10% from the measured ones, and within 25% four times in five, though small ones can be far off."}, "notes": ["The gradients are for atoms at rest. Vzz is the tensor's principal value of largest size. A coupling is the size of eQVzz/h, for the isotope's tabulated quadrupole moment Q (Stone, IAEA, INDC(NDS)-0833, 2021, and for Bi arXiv:2503.19488). A site's number counts its element's sites in the structure's order. The gradients are calculated with harder PAW data than usual, which can change the gradients at elements other than Bi by about a tenth.", "Spin–orbit coupling is left out, which can move the gradients at and beside In and Bi. In our tests it moved some heavy elements' by next to nothing, and Bi's in Bi₂Se₃ by over half."], "caution": "Some of these results are doubtful; see the notes after them.", "values": {"sites": {"Ba": {"Vzz_1e21_V_per_m2": 1.31, "asymmetry": 0.74, "isotope": "137Ba", "quadrupole_coupling_size_MHz": 7.45, "highest_NQR_line_MHz": 4.05}, "Ca": {"Vzz_1e21_V_per_m2": 1.09, "asymmetry": 0.83, "isotope": "43Ca", "quadrupole_coupling_size_MHz": 1.07, "highest_NQR_line_MHz": 0.213}, "In": {"Vzz_1e21_V_per_m2": 8.83, "asymmetry": 0.82, "isotope": "115In", "quadrupole_coupling_size_MHz": 165, "highest_NQR_line_MHz": 25.9}, "Bi1": {"Vzz_1e21_V_per_m2": -38.8, "asymmetry": 0.93, "Vzz_axis": "towards a neighbouring Ca", "isotope": "209Bi", "quadrupole_coupling_size_MHz": 396, "highest_NQR_line_MHz": 61.2}, "Bi2": {"Vzz_1e21_V_per_m2": -56.4, "asymmetry": 0.26, "Vzz_axis": "along b", "isotope": "209Bi", "quadrupole_coupling_size_MHz": 575, "highest_NQR_line_MHz": 95.4}}}, "structure": {"cell": {"a": 17.113, "b": 5.124, "c": 7.607, "beta": 110.37}, "sites": [["Ba", "4i", 0.1317, 0, 0.6046], ["Ca", "2a", 0, 0, 0], ["In", "4i", 0.3371, 0, 1.0022], ["Bi", "4i", 0.2071, 0, 0.2112], ["Bi", "4i", 0.492, 0, 0.7227]], "relaxed_in": "r²SCAN+rVV10", "starting_structure": "a calculated one from the Alexandria database"}, "ground_state": {"method": "r²SCAN+rVV10", "program": "dft", "energy_above_hull_meV_per_atom": 0, "magnetic_order": "none"}, "notes_on_the_results": {"notes": ["By Löwdin's projections, Bi1's p orbital along the axis of Vzz holds 1.32 electrons, and the two across it 1.13 each on average; Bi2's p orbital along the axis of Vzz holds 1.40 electrons, and the two across it 1.12 each on average. These counts move charge from anions to cations, so they compare only between sites with like neighbours, and to about 0.03 electron. In our tests such counts followed large changes of a gradient, but not always those of about 10%.", "At Ba, Ca and In, a coarser mesh of k-points may change the gradient by up to a quarter, or by 0.04 × 10²¹ V/m² where it is small.", "Where the asymmetry is near 1, Vzz's sign and axis say little.", "The remaining notes are on the crystal's structure and ground state.", "Spin–orbit coupling takes the ground state's density of states at the Fermi level from 0.20 to 0.25 per eV per atom."]}, "run_times": {"this_property": ["r²SCAN+rVV10 single point with electric field gradients, 2 runs (9 atoms, 800 eV cutoff): 87 s (648 k-points) and 1.9 min (1,500 k-points) on 16 vCPUs (AMD EPYC).", "r²SCAN+rVV10 single point (9 atoms, 315 k-points): 19 s on 16 vCPUs (AMD EPYC).", "Together these used 59 vCPU-minutes."]}}